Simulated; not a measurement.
{"formula": "Th3Tl5", "space_group": "Cmcm", "property": "surface energy and work function", "of": {"face": "(1 1 1)", "termination": "Th, with Th at 0.44 Å and 3 Tl at 0.68 Å beneath it as cut"}, "method": {"name": "r²SCAN on a slab", "program": "dft", "known_error": "In our r²SCAN tests, work functions were 0.2 eV too low on average and up to 0.7 (37 faces of 16 crystals), and five elements' mean surface energies within 21% of measurement; compounds' are untested."}, "notes": ["The surface stress is rough: in our test on one face of a metal, it went from 0.8 to 1.9 N/m with the mesh and the thickness.", "The cut breaks 19.4 Th–Tl (3.15 to 3.54 Å) and 3.6 Tl–Tl (3.45 to 3.51 Å) bonds per nm², for the two new faces together.", "The slab is bare and stoichiometric. A learned potential (PET-OMat) chose its cut and starting positions, from which r²SCAN relaxed it. A reconstruction may have been missed, and no other thickness was tried.", "The values leave out spin–orbit coupling."], "structure": {"cell": {"a": 10.375, "b": 8.388, "c": 10.474}, "sites": [["Th", "4c", 0, 0.1216, 0.25], ["Th", "8e", 0.2924, 0, 0], ["Tl", "4c", 0, 0.5089, 0.25], ["Tl", "8f", 0, 0.1976, 0.5448], ["Tl", "8g", 0.2148, 0.7844, 0.25]], "relaxed_in": "r²SCAN", "starting_structure": "a calculated one from the Materials Project", "slab": {"atoms": 32, "thickness_A": 11.1, "surface_cell": {"a": 6.67, "b": 12.42, "gamma": 83.5}}}, "values": {"surface_energy_J_per_m2": 0.92, "work_function_eV": 3.39, "tensile_surface_stress_averaged_over_directions_N_per_m": 1.3, "outer_atoms_move_out_from_slab_middle_A": {"Th": -0.32}}, "ground_state": {"method": "r²SCAN", "program": "dft", "energy_above_hull_meV_per_atom": 0, "magnetic_order": "none"}, "notes_on_the_results": {"notes": ["Another cut of this face gives 0.87 J/m²."]}, "run_times": {"this_property": ["The learned potential PET-OMat, first guess at the structure, which DFT may not use (16 atoms): 11 s on 4 vCPUs (AMD EPYC).", "The learned potential PET-OMat, screening and relaxations of candidate slabs, 3 runs (at most 112 atoms): from 49 s (1 face) to 5.7 min (13 faces) on 16 vCPUs, summing to 7.5 min.", "r²SCAN relaxation in a fixed cell, 6 runs (cell with vacuum): from 46 s (32 atoms, 18 k-points, 5 steps) to 3.1 min (32 atoms, 24 k-points, 11 steps) on 16 vCPUs, summing to 9.2 min.", "r²SCAN single point, 9 runs: from 38 s (16 atoms, 567 k-points) to 2.8 min (32 atoms, 54 k-points, cell with vacuum) on 16 vCPUs, summing to 14 min.", "Together these used 8.3 vCPU-hours.", "These runs were for 6 cuts of its faces together."]}}